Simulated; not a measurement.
{"formula": "Na2Li(NH2)3", "space_group": "P4_2/m", "property": "point defect", "of": {"defect": "S on N's site", "site": ["N", "8k", 0.2015, 0.7236, 0.3389]}, "method": {"name": "r²SCAN supercell at one k-point, searched from several starting structures in PBEsol, corrected for its size, and set against HSE06's band edges", "program": "VASP 6.6.1, with our DFT code for the band edges and the permittivity, and pydefect 0.10.1 for the correction"}, "notes": ["Charges from +1 to −1 were calculated, in a supercell of 96 atoms whose images lie 8.8 Å apart. There, at one mean-value k-point, away from Γ, VASP relaxed twelve defect structures with PBEsol, and then, with r²SCAN, the best at each charge that the defect held. A relaxation stops, often at its first step in the second functional, once it is predicted to gain under 4 meV more in the first or 8 meV in the second, and that gain is counted. One that runs out of steps may have up to 50 meV left. The size correction (after Kumagai and Oba) uses a static permittivity of 14.7 to 16.1 by axis. Of two sites it is on the one that is lowest at a charge of +1, by 0.11 eV in PBEsol. Its other charges were started only there, and on another site its levels may differ.", "Only the nearest neighbours are listed, so longer bonds may be left out.", "The remaining notes are on the crystal's structure and ground state.", "The gap in r²SCAN is typically 20 to 30% too narrow, by our tests."], "caution": "Some of these results are doubtful; see the notes after them.", "values": {"stable_charges": null, "transition_levels": null, "formation_energy_with_fermi_level_at_valence_band_top_eV": null, "formation_energy_with_fermi_level_in_mid_gap_eV": null}, "structure": {"cell": {"a": 6.2, "c": 10.866}, "sites": [["Na", "2a", 0, 0, 0], ["Na", "2f", 0.5, 0.5, 0.25], ["Na", "4i", 0, 0.5, 0.1425], ["Li", "4j", 0.3578, 0.3473, 0], ["N", "4j", 0.2742, 0.6607, 0], ["N", "8k", 0.2015, 0.7236, 0.3389], ["H", "8k", 0.0557, 0.6554, 0.3586], ["H", "8k", 0.1652, 0.1627, 0.2266], ["H", "8k", 0.2432, 0.3082, 0.4263]], "relaxed_in": "r²SCAN", "starting_structure": "a calculated one from the Materials Project"}, "ground_state": {"method": "r²SCAN", "program": "our DFT code", "energy_above_hull_meV_per_atom": 0, "magnetic_order": "none"}, "notes_on_the_results": {"notes": ["The band edges are HSE06's, by our DFT code, 4.0 eV apart. Aligned by the mean electrostatic potential, HSE06's valence-band top lies 0.65 eV below r²SCAN's, and its conduction-band bottom 0.21 eV above r²SCAN's, whose gap is 3.13 eV with the supercell's settings. Unless it is said below, a deep level stays put while those edges move, so its depth changes by that edge's shift.", "The defect's levels aren't settled, since at a charge of −1 a run didn't finish or didn't settle.", "The study goes on without counting those runs of the defect, so none of the numbers below is settled. As the Fermi level rises through the gap, the defect's charge goes from +1 to −1. (+1/−1) lies 2.88 eV above the valence-band top and 1.11 eV below the conduction-band bottom. It takes more than one electron at once (negative U), and there the charge 0 lies 0.96 eV higher. A missing state could only deepen the donor level.", "At a charge of +1, it has 1 H at 1.34 Å, where N had 2 H at 1.02 Å (of which 1 H is now 2.36 Å away), and lies 0.3 Å off the site, and one H atom has moved 1.8 Å away from the defect's site. At a charge of −1, it has 7 H at 2.13 to 2.91 Å, 1 Li at 2.32 Å and 4 Na at 2.64 to 2.92 Å, where N had 5 H at 1.02 to 2.96 Å, 1 Li at 2.03 Å and 4 Na at 2.51 to 2.83 Å, and 2 H atoms have moved 2.0 to 2.4 Å off their sites.", "Formation energy, not settled: 1.08 eV with the Fermi level in mid-gap (−0.92 eV at the valence-band top and 0.85 eV at the conduction-band bottom), with chemical potentials, counted from the elements at 0 K, of −2.89 eV for S and −1.02 eV for N, in equilibrium with solid NH₃ from the Materials Project, solid NaH from the Materials Project, solid Na₂S from the Materials Project and solid LiNH₂ from the Materials Project. By these energies the crystal can't form from H₂ and N₂ at 1000 K and 1 bar (−0.71 eV for H and −1.03 eV for N), so the growth that needs the least of those gases is taken, whether or not it is the best. Where the energy is below zero, the defect would form until it had moved the Fermi level.", "At a charge of −1 at least one starting structure didn't settle, or rearranged the whole cell, and is left out."], "on_the_method": {"known_error": "Twenty donors' levels were 0.15 eV from measured ones on average, but the seven deeper than 0.1 eV were 0.4 off and the worst 1.4; formation energies were 0.5 eV off for Schottky and Frenkel pairs, nearly all in halides, and a like calculation of neutral oxygen vacancies was 0.8 eV off."}}, "run_times": {"this_property": ["Our DFT code, r²SCAN single point (48 atoms, 36 k-points): 14 s on 4 vCPUs (Intel Xeon).", "Our DFT code, HSE06 single point with band energies (48 atoms, 18 k-points, bands at 1 k-point): 89 s on 16 vCPUs (Intel Xeon).", "Our DFT code, r²SCAN single point with band energies (48 atoms, 75 k-points, bands at 4 k-points): 7 s on 16 vCPUs (Intel Xeon).", "Our DFT code, r²SCAN DFPT Γ-point phonons, permittivity and Born charges with their ground state (48 atoms, 36 k-points, further k-points of its own for the field's response): 76 s on 16 vCPUs (AMD EPYC).", "pydefect, finite-size charge corrections, 12 runs: 2 to 3 s each on 4 vCPUs (AMD EPYC), summing to 33 s.", "Its runs, timed or not, include those on the perfect crystal, and any on an element, but not those behind its hull of competing phases."]}}